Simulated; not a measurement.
{"formula": "Li5ReO6", "space_group": "C2/m", "property": "point defect", "of": {"defect": "Mg on Li's site", "site": ["Li", "4g", 0, 0.3233, 0]}, "method": {"name": "r²SCAN supercell at one k-point, searched from several starting structures in PBEsol, corrected for its size, and set against HSE06's band edges", "program": "VASP 6.6.1, with our DFT code for the band edges and the permittivity, and pydefect 0.10.1 for the correction"}, "notes": ["Charges from +1 to −1 were calculated, in a supercell of 96 atoms whose images lie 10.0 Å apart. There, at one mean-value k-point, away from Γ, VASP relaxed twelve defect structures with PBEsol, and then, with r²SCAN, the best at each charge that the defect held. A relaxation stops, often at its first step in the second functional, once it is predicted to gain under 4 meV more in the first or 8 meV in the second, and that gain is counted. One that runs out of steps may have up to 50 meV left. The size correction (after Kumagai and Oba) uses a static permittivity of 18 to 25 by axis. Of three sites it is on the one that is lowest at a charge of +1, by 0.08 and 0.15 eV in PBEsol. Its other charges were started only there, and on another site its levels may differ.", "The remaining notes are on the crystal's structure and ground state.", "The gap in r²SCAN is typically 20 to 30% too narrow, by our tests."], "caution": "Some of these results are doubtful; see the notes after them.", "values": {"host_band_gap_eV": 3.6, "stable_charges": [1, 0], "further_charges_may_be_stable": true, "transition_levels": [{"charges": "+1/0", "above_valence_band_eV": 2.68, "below_conduction_band_eV": 0.92, "kind": "electron localised at the defect"}], "formation_energy_with_fermi_level_at_valence_band_top_eV": {"+1": -3.13, "0": -0.46}, "formation_energy_with_fermi_level_in_mid_gap_eV": -1.34, "growth_for_these_energies": {"favours_the_defect": "most", "chemical_potentials_from_elements_at_0_K_eV": {"Mg": -3.4, "Li": -2.09}, "in_equilibrium_with": ["elemental Re", "solid MgO from the Materials Project", "solid Li₃Re₃O₈ from our own calculations"]}, "unpaired_electrons": {"+1": 0, "0": 1}, "capture_of_a_carrier": {"charge_before": 0, "captures": "hole", "zero_phonon_line_eV": 2.68, "relaxation_energy_eV": 0.87, "mean_phonon_energy_meV": 82, "huang_rhys_factor": 10.7, "classical_barrier_to_nonradiative_capture_eV": 0.94, "emission_peak_if_radiative_eV": 1.81, "emission_width_at_300_K_eV": 0.66}}, "structure": {"cell": {"a": 5.029, "b": 8.676, "c": 4.997, "beta": 110.03}, "sites": [["Li", "2a", 0, 0, 0], ["Li", "4g", 0, 0.3233, 0], ["Li", "4h", 0, 0.1663, 0.5], ["Re", "2d", 0, 0.5, 0.5], ["O", "4i", 0.2717, 0, 0.7266], ["O", "8j", 0.2304, 0.3468, 0.734]], "relaxed_in": "r²SCAN", "starting_structure": "a measured one from the Crystallography Open Database"}, "ground_state": {"method": "r²SCAN", "program": "our DFT code", "energy_above_hull_meV_per_atom": 0, "magnetic_order": "none"}, "notes_on_the_results": {"notes": ["Its formation energy is below zero at every Fermi level, so either the crystal takes up this defect in bulk, or a competing phase that would limit it isn't listed.", "Aligned by the mean electrostatic potential, HSE06's valence-band top lies 0.75 eV below r²SCAN's, and its conduction-band bottom 0.28 eV above r²SCAN's, whose gap is 2.57 eV with the supercell's settings. These values leave out spin–orbit coupling, which narrows the ground state's gap by 0.08 eV. Unless it is said below, a deep level stays put while those edges move, so its depth changes by that edge's shift.", "At the level (+1/0) the electron is localised on a single Re (one with 6 O neighbours). Its energy is taken from the orbital that it fills, in the distorted cell with that orbital empty, since r²SCAN would spread it out, and moves with the conduction-band bottom from r²SCAN to HSE06. It isn't known whether the defect can turn negative, since no starting structure put a second electron into the first one's distortion.", "At a charge of +1, it has 6 O at 2.04 to 2.08 Å, where Li had 6 O at 2.05 to 2.13 Å. At a charge of 0 the defect has the localised electron. 62% of its orbital is on one Re, with 26% in all on three O nearby. The Re's 6 bonds to O, of 1.85 to 1.94 Å, change by between −0.01 and +0.07 Å. Farther out, two Li at 4.10 to 4.25 Å move most, by 0.12 Å inwards.", "At a charge of 0 the defect can capture a hole from the valence-band top, which frees 2.68 eV. The atoms then move, by 1.0 amu^½ Å in mass-weighted distance, and give 0.87 eV to phonons, so the emission peaks at 1.81 eV. Of that relaxation, 0.38 eV is the correction for the cell's size, mostly for the ions' polarisation beyond it. The motion and its forces are only those within the cell. By the forces that set off that motion, the phonons' mean energy is 82 meV, and so the Huang–Rhys factor is 11. That makes the band 0.63 eV wide at half its height in the cold, and 0.66 eV at 300 K. The two states' parabolas cross 0.94 eV up, which is the classical barrier to capture without light. Any error in HSE06's gap passes into these energies. Stiff modes rule the phonons' mean energy, so the Huang–Rhys factor is a lower bound. The hole is taken from its band's edge, though by this method it first traps itself in this crystal, by 0.87 eV, which would lower the zero-phonon line by as much. In our tests in GaN, this method's emission peaks were 0.15 to 0.9 eV too low.", "At a charge of −1 the extra electrons spread widely from each of the search's usual starting structures that settled in PBEsol, whose conduction band lies too low. So four distorted starting structures were relaxed again at a k-point where that band lies 0.13 eV higher. None gave a settled structure with those electrons localised in the gap. A DX centre isn't ruled out.", "By this method an electron also traps itself in the perfect crystal, by 0.51 eV, so no more than the rest of its depth binds it to the defect.", "O₂ is taken as no richer than at 1000 K and 1 bar, and all else is at 0 K. With the Fermi level less than 3.13 eV above the valence-band top its energy is below zero, so it would form until it had pushed the Fermi level back.", "Only the nearest neighbours are listed, so longer bonds may be left out. HSE06 often makes so wide a gap too narrow, by a few tenths of an eV or, in the widest, by over 2 eV, so levels may lie further from one edge or both than is given, and one just inside the true gap may be missed. The edges' error also passes into the formation energies of charged states, and of those with a shallow or localised carrier."], "on_the_method": {"known_error": "Twenty donors' levels were 0.15 eV from measured ones on average, but the seven deeper than 0.1 eV were 0.4 off and the worst 1.4; formation energies were 0.5 eV off for Schottky and Frenkel pairs, nearly all in halides, and a like calculation of neutral oxygen vacancies was 0.8 eV off."}}, "run_times": {"this_property": ["Our DFT code, r²SCAN single point (12 atoms, 100 k-points): 5 s on 4 vCPUs (AMD EPYC).", "Our DFT code, HSE06 single point with band energies (12 atoms, 100 k-points, bands at 6 k-points): 57 s on 16 vCPUs (Intel Xeon).", "Our DFT code, r²SCAN single point with band energies (12 atoms, 6×6×6 k-mesh, bands at 4 k-points): 5 s on 4 vCPUs (AMD EPYC).", "Our DFT code, r²SCAN DFPT Γ-point phonons, permittivity and Born charges with their ground state (12 atoms, 135 k-points, further k-points of its own for the field's response): 17 s on 16 vCPUs (AMD EPYC).", "pydefect, finite-size charge corrections, 15 runs: 2 to 3 s each on 4 vCPUs (AMD EPYC), summing to 39 s.", "Its runs, timed or not, include those on the perfect crystal, and any on an element, but not those behind its hull of competing phases."]}}